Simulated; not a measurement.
{"material": "amorphous La₀.₉Y₀.₁O₁.₅ on Si", "family": "amorphous insulators on silicon, germanium and other cubic channels", "design": {"channel": "Si", "host": "La", "guest": "Y", "share": 0.1, "nitrogen": 0}, "what": "one periodic stack of amorphous La₀.₉Y₀.₁O₁.₅ and Si(001), with two interfaces", "formula": "La36Y4O76Si88", "method": "A stack is periodic, with two abrupt interfaces on Si(001), and has no native oxide, interlayer, hydrogen or fixed charge. The insulator has just enough extra anions to take the electrons of the faces' cut bonds. The insulator was melted and quenched between the faces by the learned potential PET-MAD, with every mass set to 25 u, under restraints that keep the channel whole, its back bonds free of anions, the anions apart and the film unpolarised. Then r²SCAN relaxed it for up to about eight steps at one k-point, with the channel's inner planes held, and lined up the two sides by the potentials at their atoms. The insulator's edges are medians over 6 cells of the glass alone, which PET-MAD quenched and r²SCAN relaxed. They are from PBE0 with 1/ε∞ of exact exchange, in one snapshot of PET-MAD's zero-point and 300 K vibrations. The channel's edges are HSE06's at r²SCAN's lattice, with the valence edge raised as spin–orbit coupling raises r²SCAN's. The code is our DFT code, but for the channel's lattice and spin–orbit shift and the glass's ε∞, which are VASP's.", "check_against_measurements": {"summary": "This method failed its check, against internal photoemission from one group on 12 channels and photoemission from seven groups on silicon. Between channels, a change in the insulator's conduction edge over the channel's valence edge was 0.68 eV off (root mean square), where 0.5 was allowed and predicting no change gives 0.70. A change of insulator was 0.69 eV off for electrons, against 0.64, and 0.87 for holes, against 0.92. Without silica, both were about twice as far off as predicting no change. Against internal photoemission, the conduction edges of insulators other than silica lay 0.5 eV too low on silicon, on average, and 0.5 eV too high on germanium. Barriers for holes were 0.7 eV too high on average, and Al₂O₃'s and HfO₂'s on silicon 0.9 to 2.3 eV too high. Nine of the alloy channels weren't compared, SiGe among them. The channel's gap, which the barrier for electrons subtracts, is unchecked, as are the density, the permittivity and the bonds.", "properties": {}}, "caveats": ["The potential feels no long-range field, and it sets where the ions near the interface end up, and so the interface's dipole. Melting eight pairs again in r²SCAN moved their mean barriers by up to 0.7 eV, and the standard errors leave that out.", "A stack has a gap if r²SCAN gives it over 0.3 eV at its one k-point. The others are averaged in, and the mean is unsound if they are the majority.", "By our own rule, a cell is partly crystallised if its cations' strongest Bragg peak is over half a perfect crystal's. Glassy ones have 0.15 to 0.4 of it, and some lie between.", "The hybrid's gaps of these glasses can miss those of real films by about 2 eV either way. Silica's is 9.9 eV against a measured 8.9 (Afanas'ev and Stesmans, 2000)."], "against_photoemission": "This very pair wasn't compared. In the check's AlLaO₃ on Si, the insulator's conduction edge over the channel's valence edge is within 0.1 eV of one group's measured value, and the barrier for holes is 0.36 eV above what follows from that group's gap of the insulator. In the check's LaLuO₃ on Si, the insulator's conduction edge over the channel's valence edge is 0.12 eV below one group's measured value, and the barrier for holes is 0.21 eV above what follows from that group's gap of the insulator. In the check's LaScO₃ on Si, the insulator's conduction edge over the channel's valence edge is 0.18 eV below one group's measured value, and the barrier for holes is within 0.1 eV of what follows from that group's gap of the insulator. This design may miss by another amount.", "this_stack": {"electron_barrier_ev": 1.929, "hole_barrier_ev": 2.082, "r2scan_gap_at_one_k_point_ev": 1.248}, "mean_of_all_stacks": {"electron_barrier_ev": 1.747, "hole_barrier_ev": 2.261, "percent_with_a_gap": 100.0}, "partly_crystallised": false, "strongest_bragg_peak_of_the_cations": 0.361, "mean_atom_of_the_channel_faces": {"bonds_to_insulator_anions": 2.0, "bonds_to_insulator_cations": 0.0, "bonds_along_the_face": 0.0, "share_with_under_four_bonds": 0.0}, "largest_force_left_ev_angstrom": 0.117, "quench_ps": 13.8, "structure_from_learned_potential": {"lattice_angstrom": [[10.88, 0.0, 0.0], [0.0, 10.88, 0.0], [0.0, 0.0, 31.501]], "sites_fractional": [["Si", 0.0162, 0.0283, 0.4298], ["Si", 0.2355, 0.237, 0.4323], ["Si", 0.0295, 0.5093, 0.4311], ["Si", 0.2327, 0.7255, 0.4351], ["Si", 0.5182, 0.0168, 0.4352], ["Si", 0.7297, 0.231, 0.4313], ["Si", 0.5198, 0.5286, 0.4326], ["Si", 0.7324, 0.7366, 0.4313], ["Si", 0.134, 0.3759, 0.3866], ["Si", 0.3781, 0.1247, 0.3912], ["Si", 0.1261, 0.8742, 0.3922], ["Si", 0.3755, 0.629, 0.3894], ["Si", 0.6211, 0.3762, 0.3903], ["Si", 0.8739, 0.1303, 0.3875], ["Si", 0.6234, 0.8777, 0.3894], ["Si", 0.8779, 0.6214, 0.3917], ["Si", 0.0012, 0.2538, 0.3449], ["Si", 0.2517, 0.9987, 0.3474], ["Si", 0.9997, 0.7506, 0.3473], ["Si", 0.2559, 0.5025, 0.3447], ["Si", 0.4981, 0.251, 0.3462], ["Si", 0.7506, 0.9999, 0.3455], ["Si", 0.4994, 0.7533, 0.3456], ["Si", 0.7512, 0.4991, 0.3469], ["Si", 0.125, 0.125, 0.3022], ["Si", 0.375, 0.375, 0.3022], ["Si", 0.125, 0.625, 0.3022], ["Si", 0.375, 0.875, 0.3022], ["Si", 0.625, 0.125, 0.3022], ["Si", 0.875, 0.375, 0.3022], ["Si", 0.625, 0.625, 0.3022], ["Si", 0.875, 0.875, 0.3022], ["Si", 0.0, 0.0, 0.259], ["Si", 0.25, 0.25, 0.259], ["Si", 0.0, 0.5, 0.259], ["Si", 0.25, 0.75, 0.259], ["Si", 0.5, 0.0, 0.259], ["Si", 0.75, 0.25, 0.259], ["Si", 0.5, 0.5, 0.259], ["Si", 0.75, 0.75, 0.259], ["Si", 0.125, 0.375, 0.2159], ["Si", 0.375, 0.125, 0.2159], ["Si", 0.125, 0.875, 0.2159], ["Si", 0.375, 0.625, 0.2159], ["Si", 0.625, 0.375, 0.2159], ["Si", 0.875, 0.125, 0.2159], ["Si", 0.625, 0.875, 0.2159], ["Si", 0.875, 0.625, 0.2159], ["Si", 0.0, 0.25, 0.1727], ["Si", 0.25, 0.0, 0.1727], ["Si", 0.0, 0.75, 0.1727], ["Si", 0.25, 0.5, 0.1727], ["Si", 0.5, 0.25, 0.1727], ["Si", 0.75, 0.0, 0.1727], ["Si", 0.5, 0.75, 0.1727], ["Si", 0.75, 0.5, 0.1727], ["Si", 0.125, 0.125, 0.1295], ["Si", 0.375, 0.375, 0.1295], ["Si", 0.125, 0.625, 0.1295], ["Si", 0.375, 0.875, 0.1295], ["Si", 0.625, 0.125, 0.1295], ["Si", 0.875, 0.375, 0.1295], ["Si", 0.625, 0.625, 0.1295], ["Si", 0.875, 0.875, 0.1295], ["Si", 0.0019, 0.9984, 0.0847], ["Si", 0.2519, 0.2484, 0.0847], ["Si", 0.0035, 0.497, 0.0873], ["Si", 0.2516, 0.7491, 0.0866], ["Si", 0.5011, 0.9996, 0.086], ["Si", 0.7516, 0.2483, 0.0862], ["Si", 0.5019, 0.4986, 0.0847], ["Si", 0.7521, 0.748, 0.0853], ["Si", 0.1262, 0.3749, 0.0421], ["Si", 0.3785, 0.1238, 0.0409], ["Si", 0.129, 0.8708, 0.0418], ["Si", 0.3762, 0.6269, 0.0421], ["Si", 0.6302, 0.3726, 0.0413], ["Si", 0.8763, 0.125, 0.0417], ["Si", 0.6272, 0.8746, 0.0425], ["Si", 0.8832, 0.6219, 0.044], ["Si", 0.9814, 0.271, 0.9991], ["Si", 0.27, 0.979, 0.9988], ["Si", 0.0251, 0.7232, 0.9995], ["Si", 0.2352, 0.5163, 0.9995], ["Si", 0.5272, 0.2252, 0.9979], ["Si", 0.736, 0.013, 0.999], ["Si", 0.4827, 0.7733, 0.9993], ["Si", 0.7791, 0.4827, 0.0005], ["O", 0.132, 0.1105, 0.874], ["La", 0.8647, 0.9198, 0.816], ["Y", 0.3075, 0.3034, 0.7216], ["O", 0.2037, 0.1648, 0.59], ["La", 0.5142, 0.5006, 0.9399], ["O", 0.7221, 0.5468, 0.9589], ["O", 0.3003, 0.4618, 0.9578], ["La", 0.2663, 0.2379, 0.9149], ["O", 0.4779, 0.9719, 0.482], ["O", 0.9624, 0.9967, 0.4768], ["O", 0.0304, 0.2176, 0.9542], ["O", 0.8046, 0.2294, 0.7176], ["La", 0.4357, 0.5894, 0.7183], ["O", 0.1254, 0.1315, 0.442], ["La", 0.4454, 0.1549, 0.8146], ["O", 0.1359, 0.5011, 0.5809], ["O", 0.9611, 0.1297, 0.6419], ["La", 0.6371, 0.8154, 0.6493], ["O", 0.2472, 0.7648, 0.8717], ["O", 0.0081, 0.4351, 0.4746], ["O", 0.5436, 0.8971, 0.7177], ["O", 0.849, 0.1281, 0.8764], ["La", 0.8975, 0.6344, 0.6132], ["La", 0.1559, 0.0269, 0.8082], ["O", 0.6159, 0.1438, 0.5575], ["O", 0.3544, 0.3319, 0.8526], ["Y", 0.1748, 0.3835, 0.8183], ["La", 0.2569, 0.6331, 0.6296], ["O", 0.7627, 0.2884, 0.4772], ["O", 0.8736, 0.6259, 0.538], ["O", 0.733, 0.4446, 0.7834], ["La", 0.7526, 0.7232, 0.9033], ["O", 0.2369, 0.2055, 0.7803], ["O", 0.1013, 0.5798, 0.8249], ["O", 0.6303, 0.118, 0.9842], ["O", 0.6612, 0.4333, 0.5477], ["La", 0.8729, 0.4053, 0.5288], ["O", 0.1298, 0.6183, 0.9831], ["O", 0.6302, 0.6288, 0.4462], ["O", 0.4273, 0.0788, 0.8875], ["O", 0.122, 0.6236, 0.4463], ["La", 0.6475, 0.1012, 0.9003], ["O", 0.4981, 0.278, 0.7561], ["O", 0.8787, 0.4185, 0.6304], ["O", 0.6216, 0.2592, 0.8479], ["O", 0.9619, 0.0874, 0.7785], ["O", 0.6295, 0.1208, 0.4475], ["La", 0.3686, 0.8558, 0.5422], ["La", 0.3352, 0.9108, 0.6916], ["O", 0.152, 0.9307, 0.5412], ["La", 0.5412, 0.293, 0.5114], ["O", 0.1133, 0.9708, 0.6931], ["La", 0.4223, 0.1509, 0.6124], ["La", 0.6513, 0.6517, 0.5316], ["O", 0.3791, 0.8784, 0.9837], ["O", 0.6182, 0.5401, 0.6861], ["O", 0.4658, 0.6593, 0.7891], ["La", 0.6023, 0.1231, 0.712], ["La", 0.7119, 0.9826, 0.5226], ["O", 0.5783, 0.5685, 0.879], ["La", 0.0164, 0.7667, 0.7129], ["La", 0.2435, 0.7062, 0.7955], ["O", 0.9345, 0.8472, 0.8776], ["La", 0.793, 0.2334, 0.7986], ["O", 0.9391, 0.5785, 0.7377], ["La", 0.0878, 0.9676, 0.6161], ["La", 0.0902, 0.6373, 0.897], ["O", 0.0559, 0.8369, 0.7851], ["La", 0.5712, 0.8437, 0.7908], ["La", 0.9296, 0.3427, 0.8944], ["O", 0.8841, 0.9026, 0.5609], ["O", 0.5851, 0.8465, 0.5537], ["Y", 0.8926, 0.5638, 0.8061], ["O", 0.0808, 0.7505, 0.6333], ["O", 0.9731, 0.7704, 0.9547], ["O", 0.2732, 0.2786, 0.4803], ["O", 0.4082, 0.352, 0.5644], ["O", 0.3751, 0.6424, 0.5643], ["O", 0.4885, 0.2766, 0.9515], ["La", 0.7687, 0.1919, 0.6159], ["O", 0.9603, 0.2343, 0.5579], ["O", 0.3898, 0.1329, 0.6847], ["La", 0.2766, 0.4904, 0.5253], ["O", 0.66, 0.049, 0.7874], ["O", 0.2166, 0.0243, 0.9538], ["O", 0.9601, 0.3587, 0.8216], ["O", 0.3263, 0.9414, 0.616], ["O", 0.24, 0.7231, 0.7177], ["O", 0.4674, 0.4879, 0.4787], ["La", 0.5436, 0.4728, 0.6188], ["La", 0.4047, 0.8744, 0.8991], ["O", 0.8892, 0.5668, 0.8811], ["O", 0.281, 0.7529, 0.4824], ["O", 0.7728, 0.7962, 0.4769], ["O", 0.1237, 0.4017, 0.8908], ["O", 0.6532, 0.0329, 0.6446], ["O", 0.5272, 0.7259, 0.9528], ["O", 0.5929, 0.2827, 0.643], ["O", 0.8346, 0.7597, 0.6691], ["O", 0.3441, 0.4544, 0.666], ["O", 0.435, 0.7225, 0.6581], ["La", 0.9906, 0.8019, 0.5121], ["O", 0.7691, 0.736, 0.809], ["La", 0.1162, 0.1369, 0.5229], ["La", 0.5332, 0.4575, 0.8178], ["La", 0.9987, 0.002, 0.923], ["O", 0.6814, 0.6439, 0.6023], ["O", 0.1178, 0.2872, 0.695], ["O", 0.8789, 0.3771, 0.9826], ["Y", 0.9976, 0.1387, 0.7109], ["La", 0.7949, 0.4509, 0.7068], ["O", 0.6166, 0.888, 0.874], ["La", 0.0826, 0.3195, 0.6232], ["O", 0.364, 0.9358, 0.8005], ["O", 0.7832, 0.9655, 0.9532], ["O", 0.297, 0.4697, 0.7679]]}, "structure_after_r2scan": {"lattice_angstrom": [[10.88, 0.0, 0.0], [0.0, 10.88, 0.0], [0.0, 0.0, 31.501]], "sites_fractional": [["Si", 0.0121, 0.027, 0.4289], ["Si", 0.2331, 0.2332, 0.4321], ["Si", 0.0321, 0.5114, 0.4319], ["Si", 0.2302, 0.7325, 0.4326], ["Si", 0.5184, 0.0191, 0.435], ["Si", 0.7284, 0.2347, 0.4306], ["Si", 0.5159, 0.5288, 0.4315], ["Si", 0.7293, 0.7368, 0.4309], ["Si", 0.1332, 0.3758, 0.3871], ["Si", 0.3766, 0.124, 0.3909], ["Si", 0.1218, 0.8757, 0.3902], ["Si", 0.3735, 0.631, 0.3885], ["Si", 0.6188, 0.3773, 0.3895], ["Si", 0.872, 0.132, 0.3871], ["Si", 0.6228, 0.8789, 0.3892], ["Si", 0.8768, 0.6208, 0.3925], ["Si", 0.0014, 0.2539, 0.3448], ["Si", 0.2507, 0.9991, 0.3466], ["Si", 0.9978, 0.7485, 0.3467], ["Si", 0.2549, 0.5019, 0.3445], ["Si", 0.4972, 0.2501, 0.3458], ["Si", 0.7501, 0.0002, 0.3452], ["Si", 0.5, 0.7536, 0.3452], ["Si", 0.7509, 0.4994, 0.3467], ["Si", 0.125, 0.125, 0.3022], ["Si", 0.375, 0.375, 0.3022], ["Si", 0.125, 0.625, 0.3022], ["Si", 0.375, 0.875, 0.3022], ["Si", 0.625, 0.125, 0.3022], ["Si", 0.875, 0.375, 0.3022], ["Si", 0.625, 0.625, 0.3022], ["Si", 0.875, 0.875, 0.3022], ["Si", 0.0, 0.0, 0.259], ["Si", 0.25, 0.25, 0.259], ["Si", 0.0, 0.5, 0.259], ["Si", 0.25, 0.75, 0.259], ["Si", 0.5, 0.0, 0.259], ["Si", 0.75, 0.25, 0.259], ["Si", 0.5, 0.5, 0.259], ["Si", 0.75, 0.75, 0.259], ["Si", 0.125, 0.375, 0.2159], ["Si", 0.375, 0.125, 0.2159], ["Si", 0.125, 0.875, 0.2159], ["Si", 0.375, 0.625, 0.2159], ["Si", 0.625, 0.375, 0.2159], ["Si", 0.875, 0.125, 0.2159], ["Si", 0.625, 0.875, 0.2159], ["Si", 0.875, 0.625, 0.2159], ["Si", 0.0, 0.25, 0.1727], ["Si", 0.25, 0.0, 0.1727], ["Si", 0.0, 0.75, 0.1727], ["Si", 0.25, 0.5, 0.1727], ["Si", 0.5, 0.25, 0.1727], ["Si", 0.75, 0.0, 0.1727], ["Si", 0.5, 0.75, 0.1727], ["Si", 0.75, 0.5, 0.1727], ["Si", 0.125, 0.125, 0.1295], ["Si", 0.375, 0.375, 0.1295], ["Si", 0.125, 0.625, 0.1295], ["Si", 0.375, 0.875, 0.1295], ["Si", 0.625, 0.125, 0.1295], ["Si", 0.875, 0.375, 0.1295], ["Si", 0.625, 0.625, 0.1295], ["Si", 0.875, 0.875, 0.1295], ["Si", 0.001, 0.9993, 0.0856], ["Si", 0.2499, 0.2491, 0.0852], ["Si", 0.0, 0.4988, 0.0868], ["Si", 0.2526, 0.7484, 0.087], ["Si", 0.5004, 0.9987, 0.0857], ["Si", 0.7505, 0.249, 0.0872], ["Si", 0.5009, 0.4994, 0.0853], ["Si", 0.7505, 0.7486, 0.0851], ["Si", 0.1214, 0.3731, 0.0426], ["Si", 0.3746, 0.1235, 0.0416], ["Si", 0.1287, 0.872, 0.0438], ["Si", 0.375, 0.6248, 0.0419], ["Si", 0.628, 0.3724, 0.043], ["Si", 0.8743, 0.1257, 0.0432], ["Si", 0.6246, 0.8724, 0.0413], ["Si", 0.8772, 0.6221, 0.0425], ["Si", 0.9755, 0.2699, 0.9993], ["Si", 0.2674, 0.9778, 0.9995], ["Si", 0.0255, 0.7266, 0.0017], ["Si", 0.2292, 0.5147, 0.0006], ["Si", 0.5225, 0.2279, 0.0], ["Si", 0.7325, 0.0183, 0.0005], ["Si", 0.4787, 0.7703, 0.9978], ["Si", 0.7702, 0.4795, 0.9996], ["O", 0.128, 0.1071, 0.8744], ["La", 0.8573, 0.9123, 0.8183], ["Y", 0.2947, 0.3014, 0.7218], ["O", 0.1889, 0.1634, 0.5892], ["La", 0.4953, 0.4963, 0.9358], ["O", 0.704, 0.5343, 0.958], ["O", 0.287, 0.4582, 0.9579], ["La", 0.2572, 0.2362, 0.917], ["O", 0.4801, 0.977, 0.4822], ["O", 0.9571, 0.9933, 0.4755], ["O", 0.0224, 0.2119, 0.9548], ["O", 0.7888, 0.2242, 0.717], ["La", 0.4127, 0.5965, 0.7168], ["O", 0.1221, 0.1289, 0.4414], ["La", 0.4352, 0.1563, 0.8178], ["O", 0.12, 0.4878, 0.5769], ["O", 0.9426, 0.1276, 0.6413], ["La", 0.62, 0.817, 0.6484], ["O", 0.2353, 0.7512, 0.8749], ["O", 0.0187, 0.4409, 0.4766], ["O", 0.5174, 0.8903, 0.7175], ["O", 0.8407, 0.1065, 0.8716], ["La", 0.8809, 0.6338, 0.6144], ["La", 0.1407, 0.0303, 0.8079], ["O", 0.6087, 0.1443, 0.5573], ["O", 0.3477, 0.3388, 0.8538], ["Y", 0.1666, 0.3825, 0.8193], ["La", 0.2409, 0.6213, 0.6246], ["O", 0.763, 0.2942, 0.4759], ["O", 0.8646, 0.6268, 0.5386], ["O", 0.7224, 0.4394, 0.7825], ["La", 0.7239, 0.7065, 0.8952], ["O", 0.2279, 0.2048, 0.7817], ["O", 0.0874, 0.5758, 0.8249], ["O", 0.6259, 0.1221, 0.986], ["O", 0.6588, 0.4314, 0.5483], ["La", 0.8728, 0.4064, 0.5294], ["O", 0.1255, 0.6185, 0.9853], ["O", 0.6262, 0.6293, 0.4448], ["O", 0.4188, 0.0895, 0.8911], ["O", 0.1236, 0.6276, 0.4457], ["La", 0.6413, 0.0959, 0.9004], ["O", 0.4853, 0.2758, 0.7568], ["O", 0.8668, 0.4172, 0.6306], ["O", 0.6162, 0.2558, 0.8492], ["O", 0.9454, 0.0784, 0.7769], ["O", 0.6289, 0.1244, 0.4467], ["La", 0.3616, 0.8558, 0.5417], ["La", 0.3164, 0.9098, 0.6855], ["O", 0.14, 0.9246, 0.542], ["La", 0.5381, 0.2944, 0.5114], ["O", 0.0931, 0.9663, 0.6906], ["La", 0.4096, 0.1545, 0.612], ["La", 0.6437, 0.6483, 0.5306], ["O", 0.3758, 0.8776, 0.9849], ["O", 0.6015, 0.5464, 0.687], ["O", 0.4519, 0.6597, 0.788], ["La", 0.5843, 0.1194, 0.7122], ["La", 0.7045, 0.9814, 0.5232], ["O", 0.5667, 0.5652, 0.8752], ["La", 0.0066, 0.7651, 0.7129], ["La", 0.2301, 0.7065, 0.7985], ["O", 0.9377, 0.8341, 0.8772], ["La", 0.7798, 0.2256, 0.798], ["O", 0.9183, 0.5789, 0.737], ["La", 0.053, 0.9603, 0.6138], ["La", 0.0704, 0.6376, 0.8982], ["O", 0.0446, 0.834, 0.785], ["La", 0.5551, 0.8436, 0.7923], ["La", 0.922, 0.3334, 0.8929], ["O", 0.8809, 0.902, 0.5619], ["O", 0.5801, 0.8428, 0.5527], ["Y", 0.882, 0.5549, 0.8059], ["O", 0.0706, 0.7446, 0.6326], ["O", 0.9812, 0.7824, 0.9573], ["O", 0.272, 0.272, 0.4802], ["O", 0.3994, 0.3523, 0.5632], ["O", 0.3527, 0.6407, 0.56], ["O", 0.4797, 0.2806, 0.9544], ["La", 0.7527, 0.1961, 0.6162], ["O", 0.9472, 0.2284, 0.5573], ["O", 0.3731, 0.1318, 0.6846], ["La", 0.263, 0.48, 0.5219], ["O", 0.6391, 0.0465, 0.7863], ["O", 0.212, 0.0204, 0.9544], ["O", 0.9518, 0.3518, 0.8203], ["O", 0.3347, 0.9494, 0.6116], ["O", 0.2279, 0.7293, 0.7195], ["O", 0.4633, 0.4882, 0.4777], ["La", 0.53, 0.4757, 0.6194], ["La", 0.3824, 0.8836, 0.8965], ["O", 0.8748, 0.5519, 0.8807], ["O", 0.2766, 0.7719, 0.4786], ["O", 0.7671, 0.7954, 0.4769], ["O", 0.1118, 0.3959, 0.8911], ["O", 0.6355, 0.0337, 0.6446], ["O", 0.5162, 0.7211, 0.9509], ["O", 0.5814, 0.2887, 0.6451], ["O", 0.8234, 0.7716, 0.667], ["O", 0.3262, 0.4503, 0.6655], ["O", 0.4148, 0.7162, 0.6527], ["La", 0.9847, 0.7976, 0.5111], ["O", 0.7517, 0.7264, 0.8169], ["La", 0.1052, 0.1315, 0.5234], ["La", 0.519, 0.4563, 0.8136], ["La", 0.9913, 0.9928, 0.9234], ["O", 0.668, 0.6443, 0.6024], ["O", 0.1055, 0.2784, 0.6955], ["O", 0.8729, 0.3752, 0.9826], ["Y", 0.9807, 0.1334, 0.71], ["La", 0.7741, 0.4463, 0.7073], ["O", 0.5983, 0.8911, 0.8736], ["La", 0.0696, 0.3135, 0.6237], ["O", 0.3537, 0.9311, 0.8135], ["O", 0.7833, 0.9781, 0.9545], ["O", 0.2868, 0.4673, 0.7679]]}, "definitions": "The barrier for holes is the channel's valence edge less the insulator's, and that for electrons is the insulator's conduction edge less the channel's. By our own rule, the glass's valence edge passes over one filled level for every 20 anions, which in oxides usually puts it 0.2 to 0.7 eV under the highest, and with nitrogen can put it further. Its conduction edge passes over up to as many empty levels that are spread over fewer than ten atoms.", "run_times": ["r²SCAN and HSE06 on the channel's crystal in our DFT code (8 atoms): 26 s on 16 vCPUs (Intel Xeon).", "melt, quench and vibrations of the glass with PET-MAD, 6 runs (95 atoms): 1,788 to 1,852 s each on 4 vCPUs (AMD EPYC).", "r²SCAN relaxation of the glass in our DFT code, 6 runs (95 atoms): 297 to 774 s each on 16 vCPUs (AMD EPYC, Intel Xeon).", "levels of the glass in our DFT code, once with HSE06 and twice with dielectric-dependent PBE0, 6 runs (95 atoms): 332 to 578 s each on 16 vCPUs (AMD EPYC, Intel Xeon).", "melt and quench of the insulator on the channel with PET-MAD, 10 runs (204 atoms): 980 to 2,037 s each on 16 vCPUs (AMD EPYC).", "r²SCAN relaxation of the stack in our DFT code, 10 runs (204 atoms): 153 to 421 s each on 16 vCPUs (AMD EPYC, Intel Xeon)."]}